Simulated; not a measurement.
{"formula": "V4CuGaC2", "space_group": "P-6m2", "property": "relaxed structure and formation energy", "method": {"name": "r²SCAN", "program": "dft", "known_error": "On alloys and other crystals with few anions or none in our tests, it missed measured formation enthalpies by 0.05 eV per atom and volumes by 1.5% on average. Its competing phases and elements may have used any of our builds. Put on one zero, their energies agreed within 0.13 meV per atom in nine of ten, but about one magnetic run in fifty ended in another state."}, "notes": ["A learned potential took the relaxation's first steps, and DFT finished it. No distortion of lower symmetry was looked for, except any that an order of spins or orbitals brings, so the crystal may be unstable against one.", "The hull is built from a list of measured and predicted phases of these elements, in the same method. Most of those were relaxed by a learned potential and then loosely by DFT, which in a few left the potential's cell as it was.", "In our tests the cohesive energies of 22 transition metals missed by 0.4 eV per atom on average, and a compound carries its elements' errors in proportion.", "The states at the Fermi level are averaged over about 0.1 eV.", "A label such as V1 counts that element's sites, in the structure's order.", "Our list of phases has no other structure of this formula, so none was compared."], "structure": {"cell": {"a": 2.892, "c": 12.738}, "sites": [["V", "2g", 0, 0, 0.3343], ["V", "2h", "1/3", "2/3", 0.161], ["Cu", "1a", 0, 0, 0], ["Ga", "1d", "1/3", "2/3", 0.5], ["C", "2i", "2/3", "1/3", 0.2464]], "relaxed_in": "r²SCAN", "before_relaxation": {"source": "a calculated one from the Open Quantum Materials Database", "space_group": "P-6m2", "cell": {"a": 2.91, "c": 12.783}, "sites": [["V", "2g", 0, 0, 0.3343], ["V", "2h", "1/3", "2/3", 0.162], ["Cu", "1a", 0, 0, 0], ["Ga", "1d", "1/3", "2/3", 0.5], ["C", "2i", "2/3", "1/3", 0.2471]]}}, "values": {"formation_energy_eV_per_atom": -0.43, "energy_above_hull_meV_per_atom": 78, "cohesive_energy_eV_per_atom": 5.51, "band_gap_eV": 0.0, "states_at_fermi_level_per_eV_per_atom": 0.6, "unenhanced_sommerfeld_coefficient_mJ_per_K2_per_mol_of_atoms": 1.41, "density_g_per_cm3": 6.5, "volume_Å3_per_atom": 11.53, "magnetic_order": "none", "dimensions_of_bonding": 3, "is_polar": false, "nearest_neighbours_Å": {"V–C": 1.99, "V–Cu": 2.64, "V–Ga": 2.69}, "neighbours": {"V1": "3 C at 2.01 Å, 3 Ga at 2.69 Å and 9 V (3 at 2.77 and 6 at 2.89 Å)", "V2": "3 C at 1.99 Å, 3 Cu at 2.64 Å and 9 V (3 at 2.77 and 6 at 2.89 Å)", "Cu": "6 V at 2.64 Å and 6 Cu at 2.89 Å [anticuboctahedron]", "Ga": "6 V at 2.69 Å and 6 Ga at 2.89 Å [anticuboctahedron]", "C": "6 V (3 at 1.99 and 3 at 2.01 Å) [CV₆ octahedron]"}, "lowest_mixture_of_other_formulas": [{"formula": "V2GaC", "space_group": "P6_3/mmc", "share_of_atoms": 0.5, "formation_energy_eV_per_atom": -0.586, "structure_is_from": "the Materials Project"}, {"formula": "V2C", "space_group": "Pnma", "share_of_atoms": 0.375, "formation_energy_eV_per_atom": -0.572, "structure_is_by_analogy": true}, {"formula": "Cu", "share_of_atoms": 0.125}], "energy_above_that_mixture_meV_per_atom": 78}, "notes_on_the_results": {"notes": ["Through its 3 C, each V shares edges with 3 V, and corners with 9 V (V–C–V 92 to 179°). That count leaves out Cu and Ga.", "The formation energy is relative to bcc V, fcc Cu, α-Ga and graphite.", "The V₂C in the mixture lies 9 meV per atom below a measured form, which is in space group Pbcn (COD 1533881).", "No lower state came from starting with parallel or opposed spins."]}, "run_times": {"relaxation_and_ground_state": ["The learned potential PET-OMat, first guess at the structure, which DFT may not use (8 atoms): 10 s on 4 vCPUs (AMD EPYC).", "r²SCAN single point, 12 runs: from 9 s (8 atoms, 432 k-points, light settings) to 45 s (16 atoms, 288 k-points, spin-polarised, light settings) on 4 vCPUs, summing to 3.5 min.", "r²SCAN single point, 4 runs (16 atoms, 288 k-points, spin-polarised, light settings): 21 to 30 s each on 16 vCPUs (AMD EPYC), summing to 99 s.", "r²SCAN relaxation (8 atoms, 507 k-points, 6 steps): 22 s on 4 vCPUs (AMD EPYC).", "r²SCAN single point with band energies (8 atoms, 588 k-points, bands at 244 k-points): 30 s on 4 vCPUs (AMD EPYC).", "Together these used 45 vCPU-minutes."]}}